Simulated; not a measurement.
{"material": "amorphous Ge₃₇Te₅₆Se₇", "family": "selector and phase-change alloys", "design": {"base": "Te", "second": "Ge", "second_percent": 37, "third": "Se", "third_percent": 7, "fourth": null, "fourth_percent": 0}, "nominal_atomic_percent": {"Ge": 37.0, "Se": 7.0, "Te": 56.0}, "method": "A learned potential (a NEP) cooled 6 melts of about 100 atoms (starting temperature 1200 K) at 0.7 K/ps, under 0.3 GPa, and another, PET-MAD, annealed them. r²SCAN+rVV10 then relaxed each glass's atoms and volume at 0 K. The melts were cooled under a load, which was chosen to bring six trial glasses near their measured densities. So fast a quench leaves more disorder than a real glass has, and the composition may really crystallise or unmix. The cells were relaxed in r²SCAN+rVV10 at one k-point, without spin, first by VASP and then more tightly by our DFT code, which moved a cell's atoms by up to 0.27 Å. The density, the neighbours, the spectrum and HSE06's levels are our DFT code's, of the cells as it left them. The moduli, the formation energy and any dielectric constant are VASP's, of the cells as VASP had left them. A cell counts as relaxed if no force is over 0.15 eV/Å. A learned potential proposes how the ions follow a strain or a field, and directions in which it slides are pinned. That can leave one cell's modulus a fifth too high. The moduli are Voigt's averages, an upper bound. Neighbours are counted within 0.4 Å of the sum of their covalent radii but not across four-membered rings, and their means are over the atoms. The mean bond length averages each kind of bond's median. The formation energy is from the elements' crystals and molecules, whose runs had their own cutoff and k-meshes, with no correction. The electrons' responses are plain r²SCAN's. The spectrum is our DFT code's, of independent electrons on a 2×2×2 mesh, with the empty bands raised by HSE06's shift. Tauc's line is fitted where α is 100,000 to 400,000 per cm. The index is at 1550 nm, from that spectrum alone. The index leaves out the defects' absorption, below the Tauc gap or under 0.25 eV in r²SCAN. A nearly gapless cell's index can be a fifth from the others'. In plain r²SCAN the mean gap of the cells is 0.49 eV at Γ, but 0.31 eV on the spectrum's mesh, so a gap at Γ can overstate a cell's band gap.", "check_against_measurements": {"summary": "Against measurements on chalcogenide films and glasses, this method's mean error, and its root-mean-square error in a change, were: density 3% low and 4% (32 cases, and 1 with no value); Young's modulus 14% low and 20% (32 cases); index 7% high and 11% (18 cases); dielectric constant κ 4% high and 24% (8 cases, and 2 with no value); Tauc gap 22% low and 29% (27 cases). Over amorphous materials of all sorts, they were 1% high and 2% for 50 bond lengths, and 1% high and 13% for 53 coordination numbers. Between like materials the Tauc gap did no better than predicting no change. There were too few cases to judge dielectric constant κ. No formation energy or thermal conductivity was compared. The check didn't have our DFT code's relaxation, spectra and levels, so the errors with those are untested.", "properties": {"density": {"bar": "met", "least_change_taken_as_resolved": "10%"}, "Young's modulus": {"bar": "missed, with an error in a change of 20%, against a bar of 13% and 44% for predicting no change", "least_change_taken_as_resolved": "22%"}, "refractive index": {"bar": "missed, with an error in a change of 11%, against a bar of 3.5% and 22% for predicting no change", "least_change_taken_as_resolved": "13%"}, "mean bond length": {"bar": "missed, with an error in a change of 2.7% among films, against a bar of 2% and 22% for predicting no change", "least_change_taken_as_resolved": "4%"}, "mean coordination number": {"bar": "missed, with an error in a change of 13% (15% among films), against a bar of 10% and 69% for predicting no change", "least_change_taken_as_resolved": "17%"}}, "failed": {"Tauc gap, between like materials": "an error in a change of 29%, against a bar of 9% and 24% for predicting no change"}}, "density_g_per_cm3": {"mean": 5.344, "standard_error": 0.032, "cells": 6}, "youngs_modulus_gpa": null, "refractive_index": {"mean": 4.313, "standard_error": 0.057, "cells": 6}, "static_dielectric_constant": {"mean": 26.881, "standard_error": 1.177, "cells": 4}, "tauc_gap_ev": {"mean": 0.518, "standard_error": 0.021, "cells": 6}, "mean_coordination": {"mean": 2.767, "standard_error": 0.007, "cells": 6}, "mean_bond_length_angstrom": {"mean": 2.645, "standard_error": 0.006, "cells": 6}, "formation_energy_ev_per_atom": {"mean": 0.027, "standard_error": 0.002, "cells": 6}, "reuss_lower_bound_on_youngs_modulus_gpa": null, "neighbours": {"Ge": {"Ge": {"number": 0.306, "median_distance_angstrom": 2.526}, "Se": {"number": 0.41, "median_distance_angstrom": 2.437}, "Te": {"number": 2.856, "median_distance_angstrom": 2.656}}, "Se": {"Ge": {"number": 2.167, "median_distance_angstrom": 2.437}, "Te": {"number": 0.071, "median_distance_angstrom": 2.755}}, "Te": {"Ge": {"number": 1.887, "median_distance_angstrom": 2.656}, "Te": {"number": 0.405, "median_distance_angstrom": 2.87}}}, "spectrum": {"note": "Near and below the gap it includes the defect states that so fast a quench leaves. There one cell's transition can dominate, and so coarse a mesh can exaggerate it. Points that those lowest transitions dominate are left out.", "photon_energy_ev": [1.0, 1.5, 2.0, 2.5, 3.0, 3.5], "epsilon_2": [5.587, 10.71, 12.531, 13.111, 13.24, 13.232]}, "each_cells_hse06_gap_between_levels_at_gamma_ev": [0.746, 0.803, 0.848, 0.656, 0.723, 0.687], "hse06_shift_of_the_spectrum_ev": 0.302, "each_cells_refractive_index": [4.21, 4.127, 4.382, 4.462, 4.458, 4.254], "notes_on_the_results": {"why_null": "Values of youngs_modulus_gpa and reuss_lower_bound_on_youngs_modulus_gpa that aren't known to be sound are left out.", "remarks": ["HSE06's highest filled and lowest empty levels at Γ may be a defect's.", "HSE06's shift is how much further apart it puts the six levels on each side of the gap, on average, than r²SCAN does.", "Tauc's line is fitted to the cells' mean r²SCAN spectrum of independent electrons, raised by HSE06's shift, where α is 100,000 to 400,000 cm⁻¹.", "The cells that have a spectrum have a mean density of 5.344 g/cm³.", "These cells' mean spectrum absorbs at the index's wavelength (α is about 40,000 cm⁻¹), so that figure is the real part."]}, "run_times": ["melt and quench on a learned NEP in LAMMPS, and an anneal on PET-MAD-S 1.6, 6 runs (100 atoms): 775 to 1,205 s each on 4 vCPUs (AMD EPYC).", "r²SCAN+rVV10 relaxation in our DFT code, 6 runs (100 atoms): 63 to 185 s each on 8 vCPUs (AMD EPYC, Intel Xeon).", "r²SCAN optical spectrum and HSE06 levels in our DFT code, 6 runs (100 atoms): 123 to 414 s each on 16 vCPUs (AMD EPYC, Intel Xeon)."]}